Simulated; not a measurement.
{"formula": "BaAg2SnSe4", "space_group": "I222", "property": "point defect", "of": {"defect": "Sn on Ba's site"}, "method": {"name": "HSE06 supercell at one k-point, with the atoms held where r²SCAN+rVV10 left them after a search in PBEsol, and corrected for its size", "program": "VASP 6.6.1, with our DFT code for the band gap and the permittivities, and pydefect 0.10.1 for the correction"}, "notes": ["Charges from +2 to 0 were calculated, in a supercell of 48 atoms whose images lie 11.2 Å apart. There, at one mean-value k-point, away from Γ, VASP relaxed ten defect structures with PBEsol, and then, with r²SCAN+rVV10, the best at each charge that the defect held. A relaxation stops, often at its first step in the second functional, once it is predicted to gain under 4 meV more in the first or 8 meV in the second, and that gain is counted. One that runs out of steps may have up to 50 meV left. The size correction (after Kumagai and Oba) uses a static permittivity of 10.6 to 14.5 by axis.", "VASP then ran HSE06 on one of the defect's structures and on the perfect cell, with the atoms held. Those are the states that were stable in r²SCAN or might become so, and the hybrid hasn't tested any other charge. The valence-band top is the perfect cell's highest level, moved by r²SCAN's step from its k-point to the true top, and the gap of 0.9 eV is HSE06's by our DFT code. These values leave out spin–orbit coupling, which hardly changes the ground state's gap.", "Only the nearest neighbours are listed, so longer bonds may be left out.", "The remaining notes are on the crystal's structure and ground state.", "r²SCAN+rVV10 puts Cu's and Ag's filled d levels too high, so such a compound's gap is typically 0.6 to 1.1 eV too narrow, and can close."], "caution": "Some of these results are doubtful; see the notes after them.", "values": {"host_band_gap_eV": 0.87, "stable_charges": [0], "further_charges_may_be_stable": true, "transition_levels": []}, "structure": {"cell": {"a": 7.14, "b": 7.463, "c": 8.339}, "sites": [["Ag", "4i", 0, 0, 0.3208], ["Ba", "2b", 0.5, 0, 0], ["Sn", "2d", 0, 0.5, 0], ["Se", "8k", 0.205, 0.3019, 0.1738]], "relaxed_in": "r²SCAN+rVV10", "starting_structure": "a measured one from the Crystallography Open Database"}, "ground_state": {"method": "r²SCAN+rVV10", "program": "our DFT code", "energy_above_hull_meV_per_atom": 0, "magnetic_order": "none"}, "notes_on_the_results": {"notes": ["The defect is neutral at every Fermi level, with no level found in the gap. No positive state was found to be stable in the gap. No negative state was found to be stable in the gap.", "Counting from the valence-band top, the study from r²SCAN+rVV10's energies, in the same gap, has no level in the gap.", "At a charge of 0, it has 6 Se at 2.97 to 3.59 Å and 2 Ag at 3.74 to 3.81 Å, where Ba had 8 Se at 3.42 Å and 4 Ag at 4.02 Å (of which 2 Ag are now 4.27 to 4.34 Å away and 2 Se are now 3.67 Å away), and lies 0.4 Å off the site.", "No run was made at a negative charge, since the search stops where PBEsol shows no level of the defect's own for more electrons, so such a state isn't ruled out."], "on_the_method": {"known_error": "This sort of defect wasn't checked systematically, but donors' levels deeper than 0.1 eV were 0.3 eV from measured ones on average, and anion vacancies' 0.5 eV."}}, "run_times": {"this_property": ["Our DFT code, r²SCAN single point, 2 runs (8 atoms): 7 s (45 k-points) and 13 s (192 k-points) on 4 vCPUs (AMD EPYC).", "Our DFT code, r²SCAN single point with band energies, 2 runs (8 atoms, 108 k-points): 13 s (bands at 8 k-points) and 33 s (bands at 95 k-points) on 4 vCPUs (AMD EPYC).", "Our DFT code, HSE06 single point with band energies (8 atoms, 4×4×4 k-mesh, bands at 2 k-points): 62 s on 16 vCPUs (AMD EPYC).", "Our DFT code, HSE06 single point (8 atoms, 4×4×4 k-mesh): 48 s on 16 vCPUs (AMD EPYC).", "Our DFT code, r²SCAN single point with band energies (8 atoms, 96 k-points, bands at 4 k-points): 14 s on 4 vCPUs (AMD EPYC).", "Our DFT code, r²SCAN DFPT Γ-point phonons, permittivity and Born charges with their ground state (8 atoms, 192 k-points, 8×8×8 k-mesh for the density and further k-points of its own for the field's response): 1.9 min on 16 vCPUs (AMD EPYC).", "pydefect, finite-size charge corrections, 5 runs: 2 to 3 s each on 4 vCPUs (AMD EPYC), summing to 12 s.", "Its runs, timed or not, include those on the perfect crystal, and the semilocal search for the defect's structures."]}}